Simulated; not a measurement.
{"formula": "Sr12Ti8O27", "space_group": "P-1", "property": "Bader charges", "method": {"name": "r²SCAN+U (U = 1.4 eV on Ti), with Bader's analysis of the density", "program": "our DFT code", "known_error": "In our tests on over 100 crystals, our DFT code's and VASP's mean charges of an element differed by 0.01 e in the median, and by about 0.3 e at most, in perchlorates, where our DFT code's match a calculation with all the electrons."}, "notes": ["Sites are numbered by element in the order of the structure's list, and are given only where an element's atoms differ by 0.05 e or more.", "A Bader charge is not an oxidation state: in a salt it's usually smaller, and in an alloy it also counts how the atoms share the space.", "Our own script averages the atoms' charges, and gives any maximum of the density on a bond between two like atoms of a non-metal or metalloid to those atoms.", "The remaining notes are on the crystal's structure and ground state.", "r²SCAN+U can choose the wrong magnetic order, or give one to a crystal that really has none.", "A U can give moments to a compound with one d electron that really has none, as it does the metal SrVO₃, and VO₂, whose ions really pair."], "caution": "The crystal's structure or ground state is in some doubt; see the notes after the results.", "values": {"mean_charges_e": {"Sr": 1.6, "Ti": 2.26, "O": -1.38}, "charges_of_unlike_sites_e": {"Ti1": 2.14, "Ti2": 2.33, "Ti3": 2.33, "Ti4": 2.24, "O1": -1.37, "O2": -1.37, "O3": -1.37, "O4": -1.42, "O5": -1.45, "O6": -1.38, "O7": -1.37, "O8": -1.35, "O9": -1.38, "O10": -1.38, "O11": -1.33, "O12": -1.42, "O13": -1.36, "O14": -1.38}, "mean_basin_volumes_Å3": {"Sr": 16.3, "Ti": 7.1, "O": 13.9}}, "structure": {"cell": {"a": 7.874, "b": 8.79, "c": 10.513, "alpha": 94.76, "beta": 100.78, "gamma": 116.6}, "sites": [["Sr", "2i", 0.022, 0.3489, 0.3673], ["Sr", "2i", 0.1119, 0.7424, 0.9993], ["Sr", "2i", 0.2335, 0.163, 0.6321], ["Sr", "2i", 0.2522, 0.8357, 0.3612], ["Sr", "2i", 0.369, 0.2565, 0.9998], ["Sr", "2i", 0.4926, 0.6558, 0.6335], ["Ti", "2i", 0.0712, 0.0484, 0.1927], ["Ti", "2i", 0.1792, 0.4531, 0.8062], ["Ti", "2i", 0.3237, 0.5491, 0.1941], ["Ti", "2i", 0.4175, 0.9453, 0.7826], ["O", "1a", 0, 0, 0], ["O", "2i", 0.0567, 0.209, 0.8056], ["O", "2i", 0.072, 0.5481, 0.1933], ["O", "2i", 0.113, 0.4153, 0.6124], ["O", "2i", 0.1426, 0.0978, 0.3877], ["O", "2i", 0.1951, 0.955, 0.8203], ["O", "2i", 0.201, 0.3058, 0.1942], ["O", "2i", 0.2483, 0.4981, 0.0001], ["O", "2i", 0.3121, 0.7127, 0.8199], ["O", "2i", 0.3299, 0.0454, 0.1834], ["O", "2i", 0.348, 0.8999, 0.6042], ["O", "2i", 0.4017, 0.6068, 0.388], ["O", "2i", 0.4286, 0.4525, 0.8083], ["O", "2i", 0.4462, 0.8028, 0.1815]], "relaxed_in": "r²SCAN+U (U = 1.4 eV on Ti)", "starting_structure": "a guess, made by putting other elements into another crystal's structure, and relaxing or resizing it with learned potentials"}, "ground_state": {"method": "r²SCAN+U", "program": "our DFT code", "energy_above_hull_meV_per_atom": 7, "magnetic_order": "antiferromagnetic"}, "notes_on_the_results": {"notes": ["The remaining notes are on the crystal's structure and ground state.", "The lowest calculated mixture of competing phases rests on the fitted energy of Ti, with which that metal's compounds are usually off by 0.1 eV for each of its atoms, and seldom by over 0.3. Alloys and other metal-rich compounds of Ti are left out in r²SCAN+U, and one of them might lower the mixture."]}, "run_times": {"this_property": ["Our DFT code, r²SCAN+U single point with Bader charges (94 atoms, 40 k-points, spin-polarised): 6.6 min on 32 vCPUs (Intel Xeon)."]}}